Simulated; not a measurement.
{"formula": "Gd6IrO12", "space_group": "R-3", "property": "electric field gradients and quadrupole couplings", "method": {"name": "r²SCAN", "program": "dft", "known_error": "These runs use the DFT code's usual PAW data, as the ground state did."}, "notes": ["The gradients are for atoms at rest. Vzz is the tensor's principal value of largest size. A coupling is the size of eQVzz/h, for the isotope's tabulated quadrupole moment Q (Stone, IAEA, INDC(NDS)-0833, 2021). A site's number counts its element's sites in the structure's order.", "Spin–orbit coupling is left out, which can move the gradients at and beside Gd and Ir. In our tests it moved some heavy elements' by next to nothing, and Bi's in Bi₂Se₃ by over half.", "The gradient at Gd is less sure than the known error says: in our tests on three metals, Gd's was 0.4 to 1.6 times the measured one.", "The gradients are those of the magnetic state, whose order, uneven filling of the orbitals or slight distortion can give a site a gradient or an asymmetry that the structure's symmetry forbids. Where it makes a site's atoms differ, the largest is given. An NQR line leaves out the hyperfine field of that order, which would split it.", "The gradient at Ir depends on how its open d shell is filled, which spin–orbit coupling, left out here, can change. In our tests on four salts of Fe with nearly degenerate d orbitals, the splittings were mostly 1.6 to 3 times too large.", "The remaining notes are on the crystal's structure and ground state.", "With spin–orbit coupling a gap in r²SCAN is usually too narrow, so it needn't be nearer the real one than the gap without.", "The magnetic orders were compared without spin–orbit coupling, which is strong on Ir, and can change which is lowest.", "r²SCAN can choose the wrong magnetic order, or give one to a crystal that really has none."], "caution": "Some of these results are doubtful; see the notes after them.", "values": {"sites": {"Gd": {"Vzz_1e21_V_per_m2": -24.9, "asymmetry": 0.4, "isotope": "155Gd", "quadrupole_coupling_size_MHz": 765, "highest_NQR_line_MHz": 393}, "Ir": {"Vzz_1e21_V_per_m2": 8.24, "asymmetry": 0.0, "Vzz_axis": "along c", "isotope": "191Ir", "quadrupole_coupling_size_MHz": 163, "highest_NQR_line_MHz": 81.3}, "O1": {"Vzz_1e21_V_per_m2": 2.31, "asymmetry": 0.89, "isotope": "17O", "quadrupole_coupling_size_MHz": 1.43, "highest_NQR_line_MHz": 0.384}, "O2": {"Vzz_1e21_V_per_m2": 7.35, "asymmetry": 0.09, "isotope": "17O", "quadrupole_coupling_size_MHz": 4.55, "highest_NQR_line_MHz": 1.36}}}, "structure": {"cell": {"a": 9.893, "c": 9.472}, "sites": [["Gd", "18f", 0.0446, 0.2557, 0.645], ["Ir", "3a", 0, 0, 0], ["O", "18f", 0.0345, 0.2248, 0.402], ["O", "18f", 0.0417, 0.1838, 0.8906]], "relaxed_in": "r²SCAN", "starting_structure": "a guess, made by putting other elements into another crystal's structure, and relaxing or resizing it with learned potentials"}, "ground_state": {"method": "r²SCAN", "program": "dft", "energy_above_hull_meV_per_atom": 0, "magnetic_order": "antiferromagnetic", "kind_of_order_is_decided_in_this_method": false}, "notes_on_the_results": {"notes": ["By Löwdin's projections in the DFT code, Ir's d orbitals hold 6.51 electrons, and dxy + dx²−y² − (dxz + dyz)/2 − dz² is −0.07, with z along the axis of Vzz. These counts move charge from anions to cations, so they compare only between sites with like neighbours, and to about 0.03 electron. A positive imbalance makes Vzz more positive, but uneven p orbitals, which aren't counted, often outweigh it.", "The gradient at Ir is less sure than the known error says.", "Where the asymmetry is near 1, Vzz's sign and axis say little.", "The remaining notes are on the crystal's structure and ground state.", "The ground state's band edges weren't searched for again with spin–orbit coupling, so its gap with that may be too wide.", "Without a U, the gap in r²SCAN of a compound with moments on an open d shell can be several times too narrow."]}, "run_times": {"this_property": ["r²SCAN single point with electric field gradients (38 atoms, 80 k-points, spin-polarised): 50 s on 16 vCPUs (Intel Xeon).", "r²SCAN single point (38 atoms, 80 k-points, spin-polarised): 68 s on 16 vCPUs (AMD EPYC).", "Together these used 31 vCPU-minutes."]}}